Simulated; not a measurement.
{"formula": "LaSbO4", "space_group": "P2_1/c", "property": "point defect", "of": {"defect": "Zr on La's site"}, "method": {"name": "HSE06 supercell at one k-point, with the atoms held where r²SCAN left them after a search in PBEsol, and corrected for its size", "program": "VASP 6.6.1, with our DFT code for the band gap and the permittivities, and pydefect 0.10.1 for the correction", "known_error": "Twenty donors' levels were 0.13 eV from measured ones on average, but the eight deeper than 0.1 eV were 0.3 off and the worst 1.2."}, "notes": ["Charges from +1 to −1 were calculated, in a supercell of 96 atoms whose images lie 10.8 Å apart. There, at one mean-value k-point, away from Γ, VASP relaxed eleven defect structures with PBEsol, and then, with r²SCAN, the best at each charge that the defect held. A relaxation stops, often at its first step in the second functional, once it is predicted to gain under 4 meV more in the first or 8 meV in the second, and that gain is counted. One that runs out of steps may have up to 50 meV left. The size correction (after Kumagai and Oba) uses a static permittivity of 12.4 to 18.3 by axis.", "Where Zr has a partly filled d or f shell, its levels are less sure, since its structures and spins come from semilocal functionals, and a hybrid too can misplace such a shell.", "Only the nearest neighbours are listed, so longer bonds may be left out.", "The remaining notes are on the crystal's structure and ground state.", "The gap in r²SCAN is typically 20 to 30% too narrow, by our tests."], "caution": "Some of these results are doubtful; see the notes after them.", "structure": {"cell": {"a": 5.421, "b": 5.095, "c": 13.672, "beta": 109.52}, "sites": [["La", "4e", 0.1553, 0.1994, 0.1638], ["Sb", "4e", 0.4189, 0.2485, 0.4306], ["O", "4e", 0.0877, 0.1244, 0.333], ["O", "4e", 0.2563, 0.5638, 0.4722], ["O", "4e", 0.3632, 0.0714, 0.5552], ["O", "4e", 0.4948, 0.1045, 0.8136]], "relaxed_in": "r²SCAN", "starting_structure": "a calculated one from the Materials Project"}, "values": {"host_band_gap_eV": 4.96, "stable_charges": [1, -1], "transition_levels": [{"charges": "+1/-1", "above_valence_band_eV": 3.84, "below_conduction_band_eV": 1.12}]}, "ground_state": {"method": "r²SCAN", "program": "our DFT code", "energy_above_hull_meV_per_atom": 0, "magnetic_order": "none"}, "notes_on_the_results": {"notes": ["VASP then ran HSE06 on four of the defect's structures and on the perfect cell, with the atoms held. Those are the states that were stable in r²SCAN or might become so, with any other spin that lay lowest in PBEsol but that neither of the two could hold, and the hybrid hasn't tested any other charge. The valence-band top is the perfect cell's highest level, moved by r²SCAN's step from its k-point to the true top, and the gap of 5.0 eV is HSE06's by our DFT code. These values leave out spin–orbit coupling, which hardly changes the ground state's gap.", "As the Fermi level rises through the gap, the defect's charge goes from +1 to −1. (+1/−1) lies 3.84 eV above the valence-band top and 1.12 eV below the conduction-band bottom. It takes more than one electron at once (negative U), and there the charge 0 lies 0.55 eV higher.", "Counting from the valence-band top, the study from r²SCAN's energies, in the same gap, has (+1/−1) at 3.77 eV.", "At a charge of +1, it has 6 O at 2.10 to 2.30 Å, where La had 6 O at 2.39 to 2.54 Å. At a charge of −1, it has 6 O at 1.91 to 2.52 Å, where La had 6 O at 2.39 to 2.54 Å, and one O atom has moved 0.9 Å towards the defect's site.", "HSE06 often makes so wide a gap too narrow, by a few tenths of an eV or, in the widest, by over 2 eV, so levels may lie further from one edge or both than is given, and one just inside the true gap may be missed.", "The remaining notes are on the crystal's structure and ground state.", "Only estimates put some other structures of this formula higher, so one may still be lower. They rest partly on a stored DFT result in ABINIT's r²SCAN, shifted by a fit to the scale of our DFT code's r²SCAN, and partly on a structure that a learned potential relaxed, and DFT didn't."]}, "run_times": {"this_property": ["Our DFT code, r²SCAN single point (24 atoms, 32 k-points): 17 s on 4 vCPUs (AMD EPYC).", "Our DFT code, HSE06 single point (24 atoms, 18 k-points): 1.7 min on 16 vCPUs (AMD EPYC).", "Our DFT code, r²SCAN single point with band energies (24 atoms, 60 k-points, bands at 4 k-points): 11 s on 16 vCPUs (AMD EPYC).", "Our DFT code, r²SCAN DFPT Γ-point phonons, permittivity and Born charges with their ground state (24 atoms, 32 k-points, further k-points of its own for the field's response): 80 s on 16 vCPUs (AMD EPYC).", "pydefect, finite-size charge corrections, 18 runs: 2 to 4 s each on 4 vCPUs (AMD EPYC), summing to 48 s.", "Its runs, timed or not, include those on the perfect crystal, and the semilocal search for the defect's structures."]}}